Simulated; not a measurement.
{"formula": "KCaVO4", "space_group": "Cmcm", "property": "spin–orbit splittings at the band edges", "method": {"name": "r²SCAN with spin–orbit coupling", "program": "dft", "known_error": "In our tests on 11 semiconductors with no atom heavier than tellurium, r²SCAN's split-off energies were typically 5% under the measured ones (in Carrier and Wei, arXiv:cond-mat/0403409), while its gaps are usually too narrow, and its spin splittings have had only one test against measurement (Sakano et al., arXiv:1205.3005)."}, "notes": ["The bands, and so the gap, were made self-consistent with spin–orbit coupling, with no atom moved.", "The crystal has an inversion, which with time reversal keeps every level twofold, so no band's spins are split.", "The remaining notes are on the crystal's structure and ground state.", "In a chromate or an alkali metal's vanadate, the gap in r²SCAN can be too wide, as four were by 15 to 23% in our tests."], "structure": {"cell": {"a": 5.821, "b": 9.639, "c": 7.544}, "sites": [["K", "4c", 0, 0.3162, 0.25], ["Ca", "4a", 0, 0, 0], ["V", "4c", 0, 0.6605, 0.25], ["O", "8f", 0, 0.2328, 0.5731], ["O", "8g", 0.2442, 0.5554, 0.25]], "relaxed_in": "r²SCAN", "starting_structure": "a calculated one from the Open Quantum Materials Database"}, "values": {"r²SCAN_gap_without_the_coupling_eV": 4.08, "r²SCAN_gap_with_the_coupling_eV": 4.08, "valence_top_at": "Γ", "conduction_bottom_at": "Γ", "valence_spin_splitting_meV": 0, "valence_spin_splitting_coefficient_α_eV_Å": 0, "conduction_spin_splitting_meV": 0, "conduction_spin_splitting_coefficient_α_eV_Å": 0}, "ground_state": {"method": "r²SCAN", "program": "dft", "energy_above_hull_meV_per_atom": 0, "magnetic_order": "none"}, "notes_on_the_results": {"notes": ["Without the coupling, the conduction edge at Γ has three levels within 275 meV. With it, the second pair of levels there lies 169 meV higher than the first, and the third 275 meV higher. The closest fit to one threefold level has a split-off energy of 6.2 meV. That doesn't count as a value, since unrelated levels can fit so small an energy by chance.", "Without the coupling, the valence edge isn't a threefold level that lies clear of the other bands, so it gets no split-off energy."]}, "run_times": {"this_property": ["r²SCAN+SOC single point with band energies (14 atoms, 48 k-points, with a search for the band edges over many further k-points): 7 s on 16 vCPUs (AMD EPYC)."]}}